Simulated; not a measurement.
{"formula": "Cs2Hg6S7", "space_group": "P4_2nm", "property": "relaxed structure and ground state", "method": {"name": "vdW-DF3-opt2", "program": "VASP 6.6.1", "in_general": "The crystal is relaxed with density functional theory in VASP, a plane-wave PAW code, using vdW-DF3-opt2, a nonlocal van der Waals functional, with spin. DFT starts from a learned potential's guess (PET-MAD or PET-OMat) where that lies near the starting structure, and from the starting structure too where the guess goes far. A few collinear magnetic orders are tried wherever a moment survives, and the relaxation keeps the starting symmetry unless such an order lowers it. All this is at 0 K, for perfectly ordered crystals, without zero-point energy, spin–orbit coupling or a Hubbard U. VASP gives the energies, forces and stresses, and our own optimiser moves the atoms and the cell, with the stress corrected for the finite cutoff."}, "values": {"volume_Å3_per_atom": 27.6, "density_g_per_cm3": 6.79, "formation_energy_eV_per_atom": -0.456, "band_gap_eV": 0.62, "least_direct_gap_eV": 0.63, "magnetic_order": "none"}, "structure": {"cell": {"a": 14.066, "c": 4.186}, "sites": [["Cs", "4c", 0.1701, 0.1701, 0], ["Hg", "4c", 0.4015, 0.4015, 0.0979], ["Hg", "8d", 0.0748, 0.6521, 0.0065], ["S", "2a", 0, 0, 0.2692], ["S", "4c", 0.3167, 0.3167, 0.5015], ["S", "8d", 0.0216, 0.3047, 0.5057]], "relaxed_in": "vdW-DF3-opt2", "starting_structure": "a measured one from the Crystallography Open Database", "before_relaxation": {"space_group": "P4_2nm", "cell": {"a": 14.063, "c": 4.189}, "sites": [["Cs", "4c", 0.1689, 0.1689, 0], ["Hg", "4c", 0.4008, 0.4008, 0.1013], ["Hg", "8d", 0.0741, 0.6525, 0.0085], ["S", "2a", 0, 0, 0.2851], ["S", "4c", 0.3172, 0.3172, 0.5038], ["S", "8d", 0.0207, 0.308, 0.5071]]}}, "measured": ["Measured at 215 K: a = 14.063 Å and c = 4.189 Å (Bugaris and Ibers, Acta Crystallographica E, 2008; COD 2219453). The relaxed volume is the same. In the measured cell, the relaxed fractional coordinates put every atom within 0.06 Å of its measured place."], "notes_on_the_results": {"notes": ["Relaxed Cs₂Hg₆S₇: space group P4_2nm, 30 atoms in the primitive cell, 27.60 Å³ per atom, 6.79 g/cm³", "Neighbours: Cs has 7 S at 3.50 to 3.59 Å. Hg1 has 3 S (2 at 2.39 and 1 at 3.01 Å, the nearest two 170° apart) [HgS₃, flat, with angles of 89, 101 and 170°; 3 more S at 3.38 to 3.43 Å]. Hg2 has 4 S at 2.50 to 2.77 Å [HgS₄, with angles of 95 to 122°]. S1 has 2 Hg at 2.39 Å (110° apart) and 2 Cs at 3.57 Å. S2 has 4 Hg (1 at 2.39, 2 at 2.77 and 1 at 3.01 Å) and 2 Cs at 3.59 Å. S3 has 3 Hg (1 at 2.50, 1 at 2.56 and 1 at 2.57 Å) and 2 Cs at 3.50 and 3.53 Å. The shortest Hg–Hg distance is 3.92 Å.", "Formation energy: −0.456 eV per atom, from bcc Cs (space group Im-3m), bcc Hg (space group Im-3m; vdW-DF3-opt2 puts this form 17 meV per atom lower than α-Hg) and orthorhombic S₈ (space group Fddd).", "Magnetism: no moments survive from a start with parallel spins.", "Band gap (vdW-DF3-opt2): 0.62 eV, indirect, from a point near k = (0.22, 0, 0) to Γ. At their nearest, the two edges' k-points lie 0.10 Å⁻¹ apart. The least direct gap is 0.63 eV, at Γ. Here k is in the reciprocal axes of the conventional cell."]}, "run_times": {"this_calculation": ["VASP, vdW-DF3-opt2 single point, 2 runs (30 atoms): 2.8 min (6 k-points, spin-polarised, light settings) and 6.1 min (32 k-points) on 32 vCPUs (AMD EPYC).", "The learned potential PET-OMat, finite-difference Hessian to precondition DFT's relaxation (30 atoms): 11 s on 4 vCPUs (AMD EPYC).", "VASP, vdW-DF3-opt2 relaxation (30 atoms, 12 k-points, 4 steps): 12 min on 32 vCPUs (AMD EPYC).", "VASP, vdW-DF3-opt2 single point with band energies (30 atoms, 32 k-points, bands at 55 k-points): 17 min on 32 vCPUs (AMD EPYC).", "Together these used 20 vCPU-hours."]}}